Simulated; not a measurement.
{"formula": "Mn3Ge", "space_group": "P6_3/mmc", "property": "relaxed structure and ground state", "method": {"name": "r²SCAN+D3", "program": "dft", "in_general": "The crystal is relaxed with density functional theory in a plane-wave PAW code, using r²SCAN+D3, with spin. That is r²SCAN, a meta-GGA functional, with the D3(BJ) correction for dispersion forces. DFT starts from a learned potential's guess (PET-MAD or PET-OMat) where that lies near the starting structure, and from the starting structure too where the guess goes far. A few collinear magnetic orders are tried wherever a moment survives, and the relaxation keeps the starting symmetry unless such an order lowers it. All this is at 0 K, for perfectly ordered crystals, without zero-point energy, spin–orbit coupling or a Hubbard U. D3 adds an attraction between pairs of atoms, whose strength goes by their elements and their numbers of neighbours. It is used with Becke–Johnson damping and without its three-body term. D4 has one, but its pair terms differ too, since they depend on charges and have other fitted numbers. In the binding between layers, chains or molecules, that difference outweighed the triples in about half of 38 crystals that we compared. For some elements the pairs' strength can change abruptly with the number of neighbours, which put steps of up to 75 meV per atom in the energies of their measured crystals as we scaled the cells. Such steps turned up with Cr, Mn, Fe, Co, Ni, Ge, Mo, Tc, Ru, Pd, In, Sn, W, Re, Tl and Pb, though seldom with some of them.", "caveats": ["In our tests, without D3, r²SCAN made most magnetic metals' net moments too large, a few by over half. A weak moment can be several times too large, and even a large one may not be real.", "Real crystals have a little extra Mn on the Ge sites. This is the ideal Mn₃Ge."]}, "notes": ["In our tests, without D3, r²SCAN made most magnetic metals' net moments too large, a few by over half. A weak moment can be several times too large, and even a large one may not be real.", "The dispersion term of r²SCAN+D3 can change abruptly with an atom's number of neighbours. As we scaled measured crystals' cells, this put steps of up to 75 meV per atom in the energies of some with Mn, and of up to 5 meV per atom in the energies of some with Ge. We didn't check this crystal or its elements' references for such a step. One could make its cell and energy wrong."], "caution": "Some of these results are doubtful; see the notes after them.", "structure": {"cell": {"a": 5.309, "c": 4.376}, "sites": [["Mn", "6h", 0.834, 0.668, 0.25], ["Ge", "2c", "1/3", "2/3", 0.25]], "relaxed_in": "r²SCAN+D3", "starting_structure": "a calculated one from the Materials Project", "before_relaxation": {"space_group": "P6_3/mmc", "cell": {"a": 5.178, "c": 4.178}, "sites": [["Mn", "6h", 0.8387, 0.6774, 0.25], ["Ge", "2c", "1/3", "2/3", 0.25]]}}, "values": {"volume_Å3_per_atom": 13.35, "density_g_per_cm3": 7.38, "formation_energy_eV_per_atom": -0.147, "band_gap_eV": 0.0, "magnetic_order": "ferrimagnetic", "net_spin_moment_μB_per_formula_unit": 2.56, "largest_atomic_spin_moment_μB": 3.59}, "notes_on_the_results": {"notes": ["Relaxed Mn₃Ge: space group P6_3/mmc, 8 atoms in the primitive cell, 13.35 Å³ per atom, 7.38 g/cm³", "Neighbours: Mn has 8 Mn (2 at 2.64, 2 at 2.66 and 4 at 2.67 Å) and 4 Ge (2 at 2.65 and 2 at 2.67 Å) [anticuboctahedron]. Ge has 12 Mn (6 at 2.65 and 6 at 2.67 Å) [anticuboctahedron]. The shortest Ge–Ge distance is 3.77 Å.", "Formation energy: −0.147 eV per atom, from antiferromagnetic δ-Mn (space group Im-3m, not its usual form) and Ge (space group Fd-3m).", "Magnetism: ferrimagnetic, with a net moment of 2.56 μB per formula unit (μ₀M = 0.558 T). Spins are opposed in 2/3 of the Mn–Mn pairs at 2.64 Å and in 2/3 at 2.67 Å. The moments within atomic spheres, whose radii are about 0.4 of each atom's shortest bond and so grow with it, are Mn 3.10 and −3.59; Ge −0.07 μB.", "This is the lowest state found from 15 collinear starts. On the structure relaxed from parallel spins, rougher runs with fewer k-points give the states these energies in meV per Mn, by the share of Mn–Mn pairs that are opposed: this order (2/3 at 2.65 Å, 2/3 at 2.68 Å and none at 3.77 Å), −78; 2/3 at 2.65 Å, all at 2.68 Å and 1/3 at 3.77 Å, −48; none at 2.65 Å, 2/3 at 2.68 Å and 2/3 at 3.77 Å, −47; 2/3 at 2.65 Å, half at 2.68 Å and half at 3.77 Å, −38; parallel, 0. With each relaxed and with the full k-points, this state lies 92 meV per Mn below parallel spins. The list leaves out further states, from −31 up.", "By our own fit to the orders' energies, the couplings compete. So a non-collinear order, which this search leaves out, is likely to be lower.", "This order strains the crystal by up to 0.6% and shifts atoms by up to 0.06 Å, which is averaged out in the structure above.", "Band gap (r²SCAN+D3): none, so it is a metal. The density of states at the Fermi level, averaged over about 0.1 eV, is 0.52 per eV per atom. Its spin polarisation is 26%, in favour of the minority spin."], "on_the_method": {"caveats": ["Its ground state is ferrimagnetic by opposed spins, unequal in size or number, on sites that are all alike in the starting structure."]}}, "run_times": {"this_calculation": ["r²SCAN+D3 single point, 11 runs (8 atoms, spin-polarised): from 26 s (384 k-points, light settings) to 2.2 min (150 k-points) on 4 vCPUs, summing to 13 min.", "r²SCAN+D3 single point, 9 runs (spin-polarised): from 7 s (16 atoms, 196 k-points, light settings) to 74 s (16 atoms, 192 k-points, light settings) on 16 vCPUs, summing to 5.0 min.", "r²SCAN+D3 relaxation, with its SCF unconverged (8 atoms, 576 k-points, spin-polarised, 3 steps): 42 s on 16 vCPUs (AMD EPYC).", "r²SCAN+D3 relaxation, 3 runs (spin-polarised): from 59 s (8 atoms, 441 k-points, 8 steps) to 2.8 min (16 atoms, 180 k-points, 6 steps) on 16 vCPUs (AMD EPYC), summing to 6.2 min.", "r²SCAN+D3 single point with band energies (8 atoms, 864 k-points, bands at 316 k-points, spin-polarised): 48 s on 16 vCPUs (AMD EPYC).", "s-dftd3, D3 dispersion energies at several volumes (8 atoms): 1 s on 4 vCPUs (AMD EPYC).", "Together these used 4.3 vCPU-hours."]}}